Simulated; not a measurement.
{"material": "amorphous Ge₄₈S₄₇Se₅", "nominal_atomic_percent": {"Ge": 48.0, "S": 47.0, "Se": 5.0}, "how_its_cells_were_made": "A learned potential (a NEP) cooled 6 melts of about 100 atoms (starting temperature 1200 K) at 0.7 K/ps, under 0.3 GPa, and another, PET-MAD, annealed them. VASP, in r²SCAN+rVV10 without spin, then relaxed each glass's atoms and volume at 0 K. The melts were cooled under a load, which was chosen to bring six trial glasses near their measured densities. So fast a quench leaves more disorder than a real glass has, and the composition may really crystallise or unmix.", "cell": "Number 5 of 6. One cell's values scatter about the glass's.", "atoms_in_the_cell": {"Ge": 48, "S": 47, "Se": 5}, "structure": {"method": "A learned potential's quench, last relaxed in r²SCAN+rVV10 by our DFT code.", "cubic_cell_side_angstrom": 13.455, "positions_angstrom": {"Ge": [[9.65, 6.99, 1.18], [6.36, 11.34, 11.99], [4.45, 4.37, 0.61], [4.48, 8.3, 2.84], [7.38, 3.81, 9.9], [8.05, 13.31, 12.2], [11.07, 11.89, 8.28], [11.19, 9.78, 12.84], [3.1, 1.53, 7.11], [11.05, 6.88, 8.98], [2.93, 5.85, 11.14], [1.36, 11.16, 9.14], [5.77, 10.29, 4.18], [11.98, 12.67, 6.03], [8.79, 4.35, 12.53], [8.95, 9.7, 10.08], [11.85, 9.95, 2.91], [2.7, 2.98, 4.06], [3.71, 6.76, 1.0], [5.75, 11.34, 1.92], [6.26, 2.66, 0.54], [0.66, 4.39, 3.92], [2.8, 7.76, 8.15], [5.87, 0.8, 2.05], [10.86, 0.03, 2.46], [13.34, 8.98, 6.73], [13.33, 7.52, 10.21], [3.73, 0.63, 11.76], [7.92, 7.76, 5.35], [6.71, 13.25, 8.62], [10.33, 4.33, 8.36], [6.99, 2.84, 5.24], [5.77, 2.08, 8.97], [5.11, 11.3, 8.69], [0.83, 9.24, 3.52], [12.79, 1.71, 8.45], [12.58, 3.66, 5.67], [1.03, 10.26, 12.96], [11.33, 1.52, 5.59], [4.38, 9.01, 6.23], [10.18, 4.63, 3.62], [13.04, 1.38, 2.22], [1.11, 3.59, 0.26], [1.26, 6.78, 3.63], [7.9, 5.72, 3.76], [12.45, 0.26, 11.96], [9.94, 8.09, 6.94], [5.83, 12.69, 5.36]], "S": [[7.54, 12.78, 1.93], [6.11, 1.38, 12.05], [0.6, 1.03, 0.16], [9.75, 1.35, 4.07], [12.89, 3.71, 2.08], [8.53, 13.23, 9.89], [3.79, 5.91, 9.11], [9.59, 7.64, 10.54], [13.29, 1.97, 10.56], [7.64, 13.35, 6.57], [3.59, 1.82, 9.55], [9.39, 9.08, 0.45], [0.33, 13.38, 7.49], [7.53, 6.59, 1.68], [3.0, 2.9, 1.66], [0.2, 3.6, 7.64], [11.54, 8.8, 5.47], [10.93, 6.84, 2.94], [6.93, 5.22, 11.66], [3.6, 3.89, 12.01], [10.24, 11.12, 11.32], [1.51, 6.34, 1.35], [5.38, 1.25, 4.21], [1.84, 8.83, 10.04], [6.04, 4.47, 3.83], [10.81, 5.04, 5.98], [4.3, 11.89, 10.97], [12.35, 12.11, 3.84], [2.69, 9.82, 2.43], [12.47, 11.12, 0.68], [0.72, 5.58, 11.02], [12.87, 8.38, 12.44], [10.53, 5.6, 13.07], [1.34, 10.18, 5.59], [5.85, 9.92, 0.22], [4.2, 12.93, 1.42], [6.25, 7.81, 6.87], [3.79, 7.51, 12.34], [4.01, 12.78, 6.8], [6.75, 9.69, 10.44], [8.42, 3.05, 0.87], [0.68, 6.98, 7.3], [0.64, 11.95, 11.26], [10.59, 1.67, 7.8], [12.68, 10.15, 8.57], [8.09, 4.83, 8.03], [9.32, 3.0, 10.83]], "Se": [[5.1, 3.19, 6.95], [1.28, 1.0, 3.9], [3.52, 6.88, 4.6], [9.11, 10.32, 7.77], [8.15, 9.81, 4.14]]}}, "density": {"method": "The volume that VASP's r²SCAN+rVV10 gave after the learned potential's quench.", "known_error": "It was about 4% under the measured density in 32 chalcogenide glasses and films.", "g_per_cm3": 3.67}, "thermal_conductivity": {"method": "Calculated by the harmonic theory of Allen and Feldman, in r²SCAN+rVV10 without spin, by our plane-wave PAW DFT code. That relaxed the cell's atoms again at its volume, to 0.003 eV/Å, and found its force constants by perturbation theory, at 300 eV and Γ. They were interpolated to 4×4×4 wavevectors, with the long-ranged forces of the Born charges. A mode's diffusivity sums its couplings to the others by the heat flux, and we gave that sum's delta function a Gaussian's standard deviation of 0.56 meV, which is four spacings of the lower half of the modes. The modes have Bose–Einstein statistics, and the structure is frozen at every temperature. Anharmonicity, the long free paths of sound waves, any electrons' heat and a film's interfaces are left out.", "known_error": "It usually reads low, and it failed its check on changes. For about 35 chalcogenide glasses and films at room temperature, it gave a median of about 0.75 of the measured value, and 0.6 to 1.15 for eight in ten. Most bulk selenides read about 0.7, as did Ge₂Sb₂Te₅, the best-measured film, while one laboratory's films and two Te-rich glasses mostly read high. It followed the changes among bulk Ge–Ga–Se glasses, but among like tellurides it did worse than assuming none. Other temperatures are unchecked, and many such glasses soften or crystallise below 600 K.", "at_300_k_w_per_m_k": 0.236, "along_x_y_and_z_at_300_k_w_per_m_k": [0.172, 0.254, 0.283], "by_temperature_w_per_m_k": {"100 K": 0.193, "150 K": 0.215, "200 K": 0.227, "250 K": 0.233, "300 K": 0.236, "400 K": 0.24, "500 K": 0.242, "600 K": 0.243}}, "dielectric_response": {"method": "Perturbation theory in r²SCAN+rVV10 by our DFT code, on one shifted k-point, with the ions' part from the harmonic modes at Γ. One soft mode can dominate that part in a cell.", "known_error": "These weren't checked against measurements, and defect levels in a quenched cell's gap can inflate them. In 99 chalcogenide cells the electronic constant was a median 6% above that of a method in VASP, and the static one 9%.", "electronic_dielectric_constant": 8.65, "static_dielectric_constant": 17.8, "mean_born_charges_e": {"Ge": 2.18, "S": -2.04, "Se": -1.71}}, "run_times": ["r²SCAN+rVV10 relaxation, perturbation theory with a field and Allen–Feldman sums in our DFT code (100 atoms): 640 s on 16 vCPUs (AMD EPYC)."]}